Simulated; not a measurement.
{"material": "amorphous SiO₂/largely crystalline HfO₂ with an oxide layer of 50% Ce and 50% Y", "family": "dipole layers between amorphous silica and largely crystalline hafnia", "design": {"dopant": "Y", "codopant": "Ce", "share": 50}, "added_cations_1e14_per_cm2": {"Ce": 3.63, "Y": 3.63}, "method": "Learned potentials made this structure. NEP89 quenched the two films, and PET-MAD relaxed them, and then, with every mass set to 25 u, melted the middle of the stack at 5000 K, held it at 3200 K for 4.5 ps, cooled it to 1400 K in 9 ps and then to 100 K, and relaxed it. r²SCAN at 500 eV (PAW, Γ point, dipole correction) then relaxed it for up to 12 steps, towards 0.12 eV/Å. Atoms tagged 0 stayed where the potentials put them, and those tagged 2 moved as one body. The undoped stacks' and crystalline oxides' values were calculated beforehand in the DFT code, with the same PAW files. A threshold shift is the vacuum step of a blank, which is the same stack with a layer of HfO₂, less this stack's.", "check_against_measurements": "This method missed its check: for six elements, differences between mean shifts were 0.32 V off, where 0.25 was allowed and predicting no change gives 0.44. That supports a large change's direction, and not its size. The other quantities are unchecked. No measured shift was compared for Ce. Measured with Y alone, in other stacks: −0.14 V for 0.1 nm of its oxide, and −0.22 V for 0.7 nm (Zheng et al., IEEE Transactions on Electron Devices, 2022).", "limits": "There is no silicon channel, gate metal or fixed charge, and the layer was put at the interface by hand. The potentials have no explicit long-range electrostatics. PET-MAD's energies favour large dipoles more than r²SCAN's do, so it probably exaggerates differences between layers. The slab's free faces can set its gap. The melt's height is fixed by an assumed volume for each oxide, which the added thickness mostly repeats.", "note": "This is one small glass. Its step scatters from glass to glass by 0.6 to 1.2 V, depending on the layer, so only the mean of many is a prediction. A state's shares are as the DFT code divides it among the atoms, and another division would give other shares.", "zero_of_the_shifts": "The blank only adds HfO₂ to HfO₂, which should shift nothing, yet its vacuum step lies 0.26 ± 0.05 V from that of the stack with no layer, for an unknown cause. So the zero of these shifts is unsure by about that much, and those from the blank were mostly more negative than the measured ones.", "threshold_shift_of_all_cells_V": {"mean": -0.413, "standard_error": 0.062, "cells": 125, "mean_from_the_stack_with_no_layer": -0.145}, "r2SCAN": {"vacuum_step_hafnia_less_silica_eV": -0.821, "slab_gap_eV": 1.728, "highest_filled_state_shares": {"O": 0.95, "Si": 0.02, "Hf": 0.01, "Ce": 0.01, "Y": 0.01}, "lowest_empty_state_shares": {"O": 0.04, "Si": 0.0, "Hf": 0.0, "Ce": 0.95, "Y": 0.0}, "threshold_shift_V": -0.607, "largest_force_left_eV_per_angstrom": 0.095, "dopants": {"Ce": {"effective_coordination_number": 5.37, "oxygen_bond_angstrom": 2.236, "share_of_its_oxygens_on_Si": 0.38, "share_of_its_oxygens_on_Hf": 0.62}, "Y": {"effective_coordination_number": 4.66, "oxygen_bond_angstrom": 2.217, "share_of_its_oxygens_on_Si": 0.56, "share_of_its_oxygens_on_Hf": 0.39}}, "Si_O_Si_bridges": 41, "oxygens_on_one_Si": 14, "O_O_bonds": 0}, "structure_from_the_learned_potentials": {"cell_angstrom": [10.5, 10.5, 29.0], "elements": "O Si Si Si O O O Si O O O Si Si O Si O Si Si Si O Si O O Si O O O Si Si O O O O O Si O O Si O O Si O O O O Si O O Si O O O O Si O Si O O O Si Si O O Si O O O O O O O O O O O O O O O Hf O O O Hf O O O Hf O O Hf O Hf O O O O Hf O O O Hf O O Hf O O Hf Hf Hf O O O Hf O Hf O O O O O Hf Hf Hf Hf O O O Hf Hf O O Hf O O O Hf Hf Hf O Hf O O O Ce O Ce O Ce O Ce Y Y O O O Y O O O O Y O O O O", "tags": "0011110000011011100100011010011000111010011111001101010011111000110111101221211111121212122121112112222112212112212122121212211112221222112122211111111111111111111111", "positions_angstrom": [[3.377, 3.662, 5.686], [4.443, 4.417, 6.669], [7.031, 6.474, 8.854], [5.29, 1.854, 11.442], [6.766, 7.806, 12.305], [1.014, 5.812, 11.367], [4.053, 10.207, 8.134], [3.452, 9.07, 7.131], [10.32, 10.194, 5.499], [0.429, 7.787, 6.782], [9.6, 4.135, 6.997], [2.027, 8.655, 13.462], [4.925, 9.887, 9.545], [0.727, 4.237, 5.042], [5.955, 3.344, 16.594], [4.743, 0.701, 10.47], [0.481, 7.352, 11.182], [1.226, 7.245, 8.131], [0.24, 4.218, 8.116], [4.532, 3.97, 17.123], [5.361, 7.169, 6.614], [0.87, 9.965, 7.954], [9.397, 2.346, 5.008], [8.238, 8.404, 12.441], [0.476, 1.331, 9.923], [4.699, 8.564, 6.227], [6.913, 1.774, 11.689], [9.644, 3.925, 5.41], [10.428, 0.563, 8.629], [1.477, 8.364, 11.932], [9.094, 10.164, 8.962], [4.219, 6.012, 6.547], [7.773, 5.666, 7.641], [6.551, 6.678, 5.622], [0.13, 2.731, 10.663], [1.556, 3.222, 11.331], [10.17, 3.788, 9.54], [0.819, 9.331, 6.454], [5.052, 3.212, 10.582], [2.749, 7.837, 7.969], [1.814, 3.294, 5.888], [9.55, 7.366, 12.065], [0.874, 8.146, 14.53], [2.013, 10.284, 13.649], [6.231, 4.029, 15.138], [2.217, 4.759, 11.581], [6.019, 4.172, 6.277], [0.948, 5.666, 8.227], [7.971, 9.287, 9.724], [6.54, 9.825, 9.225], [9.992, 1.498, 7.376], [7.049, 1.293, 18.518], [1.41, 1.772, 5.478], [4.685, 4.461, 9.687], [2.364, 9.515, 6.003], [7.235, 5.285, 6.132], [5.266, 5.506, 13.339], [9.471, 2.601, 11.746], [0.552, 7.71, 9.591], [8.042, 2.594, 12.533], [6.7, 4.999, 13.883], [4.112, 3.984, 8.194], [5.928, 7.349, 8.142], [10.37, 1.303, 5.794], [6.036, 5.458, 9.746], [8.351, 9.552, 11.286], [1.483, 3.366, 7.486], [7.993, 7.595, 9.544], [4.447, 8.596, 10.345], [7.54, 4.112, 12.803], [3.453, 5.218, 10.535], [8.346, 4.826, 5.015], [5.114, 6.373, 16.416], [3.453, 5.329, 22.174], [10.452, 0.078, 22.171], [8.662, 3.964, 19.803], [6.952, 7.857, 21.984], [8.688, 6.683, 20.25], [10.437, 4.16, 17.923], [3.477, 8.051, 19.875], [5.226, 6.679, 20.303], [1.923, 5.308, 16.536], [1.728, 9.214, 20.123], [10.453, 3.855, 23.56], [1.667, 1.458, 20.311], [8.701, 2.562, 23.931], [10.468, 1.473, 18.273], [1.702, 1.192, 22.454], [3.379, 9.314, 18.232], [5.201, 7.814, 23.939], [3.453, 3.854, 23.557], [5.249, 9.183, 19.947], [5.204, 1.191, 22.454], [7.156, 9.162, 18.121], [1.698, 6.702, 20.354], [1.716, 0.075, 16.553], [3.451, 2.603, 21.97], [8.752, 0.095, 18.532], [5.202, 1.471, 20.34], [1.706, 5.002, 23.991], [3.452, 0.076, 22.168], [8.702, 6.447, 22.471], [1.702, 2.561, 23.924], [6.971, 3.963, 17.765], [1.608, 5.556, 18.539], [8.703, 10.258, 23.988], [10.453, 5.331, 22.178], [6.981, 8.06, 19.88], [10.451, 9.111, 23.566], [1.714, 0.112, 18.584], [5.153, 3.94, 19.744], [5.202, 2.56, 23.926], [10.445, 2.607, 21.973], [0.801, 3.546, 15.988], [5.203, 5.001, 23.989], [10.46, 8.145, 19.915], [10.443, 7.858, 21.985], [8.7, 7.815, 23.946], [3.378, 1.444, 18.331], [6.951, 2.605, 21.971], [8.799, 1.468, 20.295], [8.702, 1.194, 22.456], [8.796, 5.556, 18.402], [5.204, 6.443, 22.467], [6.954, 3.854, 23.559], [0.539, 1.88, 14.816], [3.422, 6.482, 18.499], [10.377, 4.584, 14.725], [6.962, 2.766, 19.824], [3.452, 9.11, 23.563], [6.954, 5.33, 22.176], [1.704, 10.257, 23.985], [10.43, 2.795, 19.751], [5.201, 10.256, 23.986], [1.7, 7.815, 23.938], [8.704, 5.003, 23.992], [5.194, 5.523, 18.419], [3.519, 2.649, 19.895], [6.952, 9.109, 23.565], [8.668, 0.149, 16.374], [1.702, 6.444, 22.468], [6.953, 0.076, 22.171], [3.45, 7.854, 21.982], [8.698, 9.25, 20.128], [7.024, 0.379, 14.87], [4.516, 1.824, 12.845], [3.705, 5.232, 15.142], [6.926, 6.579, 18.382], [5.196, 0.044, 18.122], [2.693, 3.248, 15.246], [0.19, 10.331, 15.357], [9.756, 6.57, 14.643], [2.453, 2.026, 13.493], [8.511, 8.963, 13.962], [7.569, 6.236, 14.4], [8.831, 6.533, 16.611], [4.764, 7.255, 11.968], [8.253, 1.813, 13.924], [5.881, 9.52, 15.814], [2.736, 4.602, 13.062], [10.496, 6.702, 18.497], [6.906, 7.553, 16.242], [10.464, 9.422, 18.27], [1.869, 3.912, 19.648], [3.396, 7.799, 13.603], [5.872, 1.759, 16.313]]}, "structure_after_r2SCAN": {"cell_angstrom": [10.5, 10.5, 29.0], "elements": "O Si Si Si O O O Si O O O Si Si O Si O Si Si Si O Si O O Si O O O Si Si O O O O O Si O O Si O O Si O O O O Si O O Si O O O O Si O Si O O O Si Si O O Si O O O O O O O O O O O O O O O Hf O O O Hf O O O Hf O O Hf O Hf O O O O Hf O O O Hf O O Hf O O Hf Hf Hf O O O Hf O Hf O O O O O Hf Hf Hf Hf O O O Hf Hf O O Hf O O O Hf Hf Hf O Hf O O O Ce O Ce O Ce O Ce Y Y O O O Y O O O O Y O O O O", "tags": "0011110000011011100100011010011000111010011111001101010011111000110111101221211111121212122121112112222112212112212122121212211112221222112122211111111111111111111111", "positions_angstrom": [[3.377, 3.662, 5.686], [4.443, 4.417, 6.669], [7.058, 6.496, 8.841], [5.516, 1.848, 11.343], [6.912, 7.54, 12.108], [1.105, 5.768, 11.383], [4.053, 10.207, 8.134], [3.452, 9.07, 7.131], [10.32, 10.194, 5.499], [0.429, 7.787, 6.782], [9.6, 4.135, 6.997], [2.304, 8.544, 13.316], [4.958, 9.899, 9.519], [0.727, 4.237, 5.042], [6.375, 3.288, 16.375], [4.821, 0.734, 10.418], [0.606, 7.315, 11.141], [1.226, 7.245, 8.131], [0.24, 4.218, 8.116], [4.968, 3.926, 16.944], [5.361, 7.169, 6.614], [0.87, 9.965, 7.954], [9.397, 2.346, 5.008], [8.306, 8.24, 12.39], [0.641, 1.319, 9.843], [4.699, 8.564, 6.227], [7.156, 1.788, 11.378], [9.644, 3.925, 5.41], [10.428, 0.563, 8.629], [1.678, 8.294, 11.811], [9.112, 10.206, 9.037], [4.219, 6.012, 6.547], [7.773, 5.666, 7.641], [6.551, 6.678, 5.622], [0.328, 2.706, 10.603], [1.761, 3.215, 11.213], [10.221, 3.765, 9.548], [0.819, 9.331, 6.454], [5.119, 3.226, 10.574], [2.749, 7.837, 7.969], [1.814, 3.294, 5.888], [9.699, 7.34, 12.022], [1.149, 8.054, 14.385], [2.393, 10.153, 13.498], [6.58, 3.925, 14.893], [2.346, 4.741, 11.555], [6.019, 4.172, 6.277], [0.948, 5.666, 8.227], [7.988, 9.289, 9.745], [6.574, 9.824, 9.2], [9.992, 1.498, 7.376], [7.629, 1.278, 18.259], [1.41, 1.772, 5.478], [4.74, 4.452, 9.658], [2.364, 9.515, 6.003], [7.235, 5.285, 6.132], [5.546, 5.422, 13.192], [9.73, 2.49, 11.716], [0.557, 7.701, 9.573], [8.237, 2.556, 12.33], [7.01, 4.931, 13.666], [4.112, 3.984, 8.194], [5.928, 7.349, 8.142], [10.37, 1.303, 5.794], [6.064, 5.479, 9.738], [8.345, 9.489, 11.326], [1.483, 3.366, 7.486], [8.046, 7.617, 9.484], [4.501, 8.612, 10.33], [7.778, 4.096, 12.502], [3.534, 5.252, 10.481], [8.346, 4.826, 5.015], [5.667, 6.303, 16.166], [4.044, 5.272, 21.9], [11.042, 0.021, 21.896], [9.201, 3.921, 19.525], [7.542, 7.799, 21.709], [9.277, 6.641, 19.985], [10.969, 4.145, 17.736], [4.041, 7.988, 19.613], [5.796, 6.618, 20.026], [2.346, 5.269, 16.269], [2.282, 9.174, 19.872], [11.044, 3.798, 23.285], [2.226, 1.417, 20.034], [9.292, 2.504, 23.657], [11.066, 1.487, 17.91], [2.293, 1.134, 22.179], [3.939, 9.253, 18.011], [5.792, 7.756, 23.665], [4.044, 3.796, 23.282], [5.82, 9.112, 19.708], [5.795, 1.134, 22.179], [7.735, 9.128, 17.893], [2.267, 6.656, 20.084], [2.382, 0.05, 16.312], [4.042, 2.545, 21.696], [9.28, 0.06, 18.288], [5.779, 1.421, 20.064], [2.297, 4.944, 23.716], [4.043, 0.018, 21.893], [9.293, 6.39, 22.196], [2.292, 2.504, 23.65], [7.438, 3.918, 17.482], [2.163, 5.525, 18.294], [9.293, 10.201, 23.713], [11.044, 5.274, 21.904], [7.552, 8.008, 19.62], [11.042, 9.054, 23.292], [2.326, 0.078, 18.339], [5.734, 3.906, 19.509], [5.793, 2.503, 23.651], [11.036, 2.549, 21.698], [1.235, 3.378, 15.856], [5.794, 4.943, 23.715], [11.035, 8.123, 19.65], [11.034, 7.801, 21.71], [9.29, 7.758, 23.671], [3.962, 1.396, 18.102], [7.542, 2.547, 21.697], [9.418, 1.413, 20.007], [9.292, 1.137, 22.182], [9.365, 5.546, 18.156], [5.795, 6.386, 22.193], [7.544, 3.796, 23.284], [0.918, 1.717, 14.718], [3.973, 6.429, 18.221], [10.768, 4.364, 14.583], [7.516, 2.744, 19.562], [4.043, 9.052, 23.288], [7.545, 5.272, 21.901], [2.294, 10.199, 23.71], [10.998, 2.742, 19.473], [5.792, 10.199, 23.711], [2.29, 7.758, 23.663], [9.295, 4.945, 23.717], [5.768, 5.492, 18.161], [4.103, 2.63, 19.63], [7.543, 9.052, 23.291], [9.113, 0.086, 16.141], [2.293, 6.387, 22.193], [7.544, 0.019, 21.896], [4.041, 7.797, 21.708], [9.286, 9.21, 19.869], [7.349, 0.302, 14.702], [4.925, 1.764, 12.826], [4.103, 5.164, 14.983], [7.498, 6.544, 18.121], [5.761, -0.004, 17.915], [3.112, 3.104, 15.134], [0.677, 10.176, 15.408], [10.174, 6.337, 14.386], [2.826, 1.822, 13.453], [8.488, 8.77, 13.928], [7.967, 6.096, 14.186], [9.358, 6.501, 16.346], [4.898, 7.073, 11.746], [8.374, 1.837, 13.753], [6.228, 9.485, 15.757], [2.953, 4.612, 12.995], [11.066, 6.699, 18.216], [7.428, 7.542, 15.951], [11.036, 9.428, 17.952], [2.447, 3.865, 19.365], [3.643, 7.649, 13.433], [6.28, 1.698, 16.146]]}, "run_times": ["melt and quench of 2 cells with the learned potential PET-MAD, 64 runs (166 atoms): 2,122 to 6,489 s each on 4 vCPUs (AMD EPYC, Intel Xeon).", "r²SCAN relaxation, 128 runs (166 atoms): 437 to 18,633 s each on 16 vCPUs (AMD EPYC, Intel Xeon).", "HSE06 single point, 4 runs (166 atoms): 492 to 839 s each on 16 vCPUs (AMD EPYC)."]}